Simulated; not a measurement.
{"formula": "SrAlSiH", "space_group": "P3m1", "property": "Raman spectrum", "method": {"name": "harmonic modes at Γ, from force constants, Born charges and Raman tensors by perturbation theory in r²SCAN, with Placzek's formula for a powder's areas at 532 nm and 300 K, off resonance", "program": "The DFT code, with our own scripts for the modes, their symmetries and their areas", "known_error": "In our tests on 40 insulators, half of 110 measured Raman lines were met within 1.4%, and nine in ten within 7%; the line of largest area was the one that is measured strongest in 8 of 10 crystals (whose spectra we took from memory), and no efficiency was set against a measured one."}, "notes": ["Strongest means of largest area. Widths aren't calculated, and a narrow line may stand taller.", "Only a few kinds of bond are examined in naming a mode's motion, so it may also stretch others."], "caution": "Some of these results are doubtful; see the notes after them.", "structure": {"cell": {"a": 4.217, "c": 4.973}, "sites": [["Sr", "1a", 0, 0, 0], ["Al", "1b", "1/3", "2/3", 0.459], ["Si", "1c", "2/3", "1/3", 0.5534], ["H", "1b", "1/3", "2/3", 0.1099]], "relaxed_in": "r²SCAN", "starting_structure": "a calculated one from the Materials Project"}, "values": {"lines_allowed_by_symmetry": 6, "strongest_line_cm-1": 152, "strongest_line_percent_of_area": 53, "strongest_line_efficiency_1e-9_per_cm_per_sr": 3500, "total_efficiency_1e-9_per_cm_per_sr": 6600, "lines": [{"frequency_cm-1": 152, "symmetry": "E", "area_percent_of_strongest": 100, "kinetic_energy_and_motion": "Sr 39%, Si 32%, Al 29%"}, {"frequency_cm-1": 162, "symmetry": "A1", "area_percent_of_strongest": 28, "kinetic_energy_and_motion": "Si 54%, Sr 36%"}, {"frequency_cm-1": 257, "symmetry": "A1", "area_percent_of_strongest": 47, "kinetic_energy_and_motion": "Al 69%, Si 26%; shifts AlH groups"}, {"frequency_cm-1": 419, "symmetry": "E", "area_percent_of_strongest": 3, "kinetic_energy_and_motion": "Al 52%, Si 48%; stretches Al–Si"}, {"frequency_cm-1": 844, "symmetry": "E", "area_percent_of_strongest": 1, "kinetic_energy_and_motion": "H 99%; turns AlH groups"}, {"frequency_cm-1": 1286, "symmetry": "A1", "area_percent_of_strongest": 12, "kinetic_energy_and_motion": "H 98%; stretches Al–H"}], "optical_modes_by_where_symmetry_allows_them": {"Raman and infrared": "3A1 + 3E"}, "mean_electronic_permittivity": 11.29}, "ground_state": {"method": "r²SCAN", "program": "dft", "energy_above_hull_meV_per_atom": 0, "magnetic_order": "none"}, "notes_on_the_results": {"notes": ["With a least direct gap of only 1.49 eV in r²SCAN, the Raman strengths are rough, and in our test a gap of 1.2 eV gave ZnO the wrong strongest line. They grow fast as a gap narrows, so any error in the gap shows in them, and a laser of 2.33 eV that is near the real gap, or above it, gives other strengths, by resonance.", "Polar modes are given at their transverse frequencies, with only the Raman area that is scattered within about 15 cm⁻¹ of those. Their longitudinal and oblique waves scatter at other frequencies, up to 1356 cm⁻¹, and are left out of the lines, the total and the shares.", "A separate calculation of its harmonic spectrum, by frozen waves, found no imaginary mode at its own wavevectors.", "The remaining notes are on the crystal's structure and ground state.", "At its size, the gap in r²SCAN is typically 20 to 40% too narrow, by our tests, and can be under half the real one."]}, "run_times": {"this_property": ["r²SCAN DFPT Γ-point phonons, permittivity and Born charges with their ground state (4 atoms, 448 k-points, further k-points of its own for the field's response): 16 s on 16 vCPUs (AMD EPYC).", "r²SCAN DFPT Raman tensors and χ⁽²⁾ with their ground state (4 atoms, 180 k-points, 900-point k-mesh for the density and further k-points of its own for the field's response): 1.8 min on 16 vCPUs (AMD EPYC).", "Together these used 33 vCPU-minutes."]}}